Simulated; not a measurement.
{"formula": "Tm3Pt", "space_group": "Pnma", "property": "electric field gradients and quadrupole couplings", "method": {"name": "r²SCAN", "program": "our DFT code", "known_error": "These runs use our DFT code's usual PAW data, as the ground state did."}, "notes": ["The gradients are for atoms at rest. Vzz is the tensor's principal value of largest size. A site's number counts its element's sites in the structure's order.", "Spin–orbit coupling is left out, which can move the gradients at and beside Pt. In our tests it moved some heavy elements' by next to nothing, and Bi's in Bi₂Se₃ by over half.", "We haven't compared a gradient at Pt with measurement, so the known error doesn't cover it.", "The gradients are those of the magnetic state, whose order, uneven filling of the orbitals or slight distortion can give a site a gradient or an asymmetry that the structure's symmetry forbids. Where it makes a site's atoms differ, the largest is given.", "In our tests on five metals of lanthanides with 4f in the core, each relaxed in both codes, our DFT code's and VASP's gradients at atoms other than the lanthanide and Pt differed by up to a quarter, and small ones and their asymmetries by more.", "The remaining notes are on the crystal's structure and ground state.", "Tm is calculated as trivalent, with its 4f electrons held in the core, so their moment and levels are left out. Its PAW file is pslibrary's, regenerated with an added f projector that was set by agreement with VASP.", "The ground state's values with spin–orbit coupling are our DFT code's without it, plus the changes that VASP finds in r²SCAN, since our DFT code can't add it with our PAW files that hold 4f electrons in the core."], "caution": "Some of these results are doubtful; see the notes after them.", "values": {"sites": {"Tm1": {"Vzz_1e21_V_per_m2": null}, "Tm2": {"Vzz_1e21_V_per_m2": null}, "Pt": {"Vzz_1e21_V_per_m2": 27.5, "asymmetry": 0.51, "Vzz_axis": "along a"}}}, "structure": {"cell": {"a": 6.935, "b": 9.424, "c": 6.354}, "sites": [["Tm", "4c", 0.0266, 0.25, 0.1304], ["Tm", "8d", 0.1767, 0.0616, 0.6814], ["Pt", "4c", 0.3867, 0.25, 0.9515]], "relaxed_in": "r²SCAN", "starting_structure": "a calculated one from the Materials Project"}, "ground_state": {"method": "r²SCAN", "program": "our DFT code", "energy_above_hull_meV_per_atom": null, "magnetic_order_without_4f_moments": "ferromagnetic", "kind_of_order_is_decided_in_this_method": false}, "notes_on_the_results": {"notes": ["In 10²¹ V/m², Vzz comes out as −15.3 (asymmetry 0.13) at Tm1 and +12.3 (asymmetry 0.80) at Tm2. That isn't given as a value, since the 4f electrons are frozen as a round shell, which leaves out their own gradient.", "By Löwdin's projections in our DFT code, Pt's d orbitals hold 8.94 electrons, and dxy + dx²−y² − (dxz + dyz)/2 − dz² is +0.02, with z along the axis of Vzz. These counts move charge from anions to cations, so they compare only between sites with like neighbours, and to about 0.03 electron. A positive imbalance makes Vzz more positive, but uneven p orbitals, which aren't counted, often outweigh it.", "The gradient at Pt is what is left of large parts that cancel.", "The remaining notes are on the crystal's structure and ground state.", "The magnetic order is undecided, since the lowest states are too close to rank with confidence. DFT often gives a metal weak moments, outside its 4f shells, that the real one lacks, so this one's may not be real.", "We don't give the energy above the hull, which is in doubt."]}, "run_times": {"this_property": ["Our DFT code, r²SCAN single point with electric field gradients (16 atoms, 480 k-points, spin-polarised): 13 min on 16 vCPUs (Intel Xeon).", "Our DFT code, r²SCAN single point with electric field gradients on a coarser k-mesh as a check (16 atoms, 240 k-points, spin-polarised): 3.2 min on 16 vCPUs (Intel Xeon).", "Our DFT code, r²SCAN single point (16 atoms, 240 k-points, spin-polarised): 2.2 min on 16 vCPUs (AMD EPYC).", "Together these used 4.9 vCPU-hours."]}}